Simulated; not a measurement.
{"formula": "PrMnSi2", "space_group": "Cmcm", "property": "Bader charges", "method": {"name": "r²SCAN, with Bader's analysis of the density", "program": "our DFT code", "known_error": "In our tests on ten compounds of lanthanides with 4f in the core, our DFT code's charge on the lanthanide was 0.03 to 0.08 e higher than VASP's, and no other element's differed by more."}, "notes": ["Sites are numbered by element in the order of the structure's list, and are given only where an element's atoms differ by 0.05 e or more.", "A Bader charge is not an oxidation state: in a salt it's usually smaller, and in an alloy it also counts how the atoms share the space.", "Our own script averages the atoms' charges, and gives any maximum of the density on a bond between two like atoms of a non-metal or metalloid to those atoms.", "Electrons between the atoms, as in an electride, count as an atom's unless the density has a maximum there.", "The remaining notes are on the crystal's structure and ground state.", "Pr is calculated as trivalent, with its 4f electrons held in the core, so their moment and levels are left out. Its PAW file is pslibrary's, regenerated with an added f projector that was set by agreement with VASP.", "r²SCAN can give a metal moments that are too large, or that the real one lacks, and can choose the wrong order."], "caution": "The crystal's structure or ground state is in some doubt; see the notes after the results.", "structure": {"cell": {"a": 4.197, "b": 17.581, "c": 4.095}, "sites": [["Pr", "4c", 0, 0.1001, 0.25], ["Mn", "4c", 0, 0.7507, 0.25], ["Si", "4c", 0, 0.3271, 0.25], ["Si", "4c", 0, 0.4654, 0.25]], "relaxed_in": "r²SCAN", "starting_structure": "a calculated one from the Materials Project"}, "values": {"mean_charges_e": {"Pr": 1.45, "Mn": 0.31, "Si": -0.88}, "charges_of_unlike_sites_e": {"Si1": -0.93, "Si2": -0.82}, "mean_basin_volumes_Å3": {"Pr": 20.3, "Mn": 14.0, "Si": 20.6}}, "ground_state": {"method": "r²SCAN", "program": "our DFT code", "energy_above_hull_meV_per_atom": 0, "magnetic_order_without_4f_moments": "antiferromagnetic"}, "notes_on_the_results": {"notes": ["The remaining notes are on the crystal's structure and ground state.", "Learned potentials relaxed some other structures of this formula and put them higher, and DFT didn't calculate them, so one may still be lower.", "In its magnetic order, a distortion shifts atoms by up to 0.04 Å, which is averaged out in the structure that is given."]}, "run_times": {"this_property": ["Our DFT code, r²SCAN single point with Bader charges (16 atoms, 384 k-points, spin-polarised): 42 s on 16 vCPUs (AMD EPYC)."]}}